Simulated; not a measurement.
{"formula": "Cd2Sn2SbP3", "space_group": "C2", "property": "point defect", "of": {"defect": "P on Sb's site"}, "method": {"name": "HSE06 supercell at one k-point, with the atoms held where r²SCAN+rVV10 left them after a search in PBEsol, and corrected for its size", "program": "VASP 6.6.1, with our DFT code for the band gap and the permittivities, and pydefect 0.10.1 for the correction"}, "notes": ["An electron that might trap itself beside it wasn't sought. Only the nearest neighbours are listed, so longer bonds may be left out."], "caution": "Some of these results are doubtful; see the notes after them.", "structure": {"cell": {"a": 13.273, "b": 6.029, "c": 6.097, "beta": 116.65}, "sites": [["Cd", "4c", 0.1358, 0, 0.8632], ["Sn", "4c", 0.1286, 0.5332, 0.3909], ["Sb", "2a", 0, 0.2603, 0], ["P", "2b", 0, 0.7672, 0.5], ["P", "4c", 0.2505, 0.2739, 0.7393]], "relaxed_in": "r²SCAN+rVV10", "starting_structure": "a calculated one from the Open Quantum Materials Database"}, "values": {"host_band_gap_eV": 0.8, "stable_charges": [0], "transition_levels": []}, "ground_state": {"method": "r²SCAN+rVV10", "program": "our DFT code", "energy_above_hull_meV_per_atom": 25, "magnetic_order": "none"}, "notes_on_the_results": {"notes": ["Charges from +2 to −2 were calculated, in a supercell of 48 atoms whose images lie 11.3 Å apart. There, at one mean-value k-point, away from Γ, VASP relaxed 17 defect structures with PBEsol, and then, with r²SCAN+rVV10, the best at each charge that the defect held. A relaxation stops, often at its first step in the second functional, once it is predicted to gain under 4 meV more in the first or 8 meV in the second, and that gain is counted. One that runs out of steps may have up to 50 meV left. The size correction (after Kumagai and Oba) uses a static permittivity of 13.3 to 14.7 by axis, from our DFT code's perturbation theory with r²SCAN. That functional gives this crystal a direct gap of only 0.48 eV, so the permittivity is a rough one, from a coarse k-mesh that avoids the points of high symmetry.", "VASP then ran HSE06 on one of the defect's structures and on the perfect cell, with the atoms held. Those are the states that were stable in r²SCAN or might become so, and the hybrid hasn't tested any other charge. The valence-band top is the perfect cell's highest level, moved by r²SCAN's step from its k-point to the true top, and the gap of 0.8 eV is HSE06's by our DFT code. These values leave out spin–orbit coupling, which narrows the ground state's gap by 0.05 eV.", "The defect is neutral at every Fermi level, with no level found in the gap. No positive state was found to be stable in the gap. No negative state was found to be stable in the gap.", "Counting from the valence-band top, the study from r²SCAN+rVV10's energies, in the same gap, has no level in the gap.", "At a charge of 0, it has 2 Sn at 2.55 Å and 2 Cd at 2.59 Å, where Sb had 2 Sn at 2.77 Å and 2 Cd at 2.78 Å.", "The remaining notes are on the crystal's structure and ground state.", "In r²SCAN+rVV10, a gap as narrow as this crystal's is often half the real one, or less."], "on_the_method": {"known_error": "This sort of defect wasn't checked systematically, but donors' levels deeper than 0.1 eV were 0.3 eV from measured ones on average, and anion vacancies' 0.5 eV."}}, "run_times": {"this_property": ["Our DFT code, r²SCAN single point, 2 runs (8 atoms): 21 s (50 k-points) and 29 s (200 k-points) on 4 vCPUs.", "Our DFT code, r²SCAN single point with band energies, 2 runs (8 atoms, 120 k-points): 11 s (bands at 5 k-points) and 71 s (bands at 180 k-points) on 4 vCPUs.", "Our DFT code, HSE06 single point with band energies (8 atoms, 75 k-points, bands at 1 k-point): 83 s on 16 vCPUs (AMD EPYC).", "Our DFT code, r²SCAN single point with band energies (8 atoms, 5×5×5 k-mesh, bands at 4 k-points): 10 s on 4 vCPUs (AMD EPYC 9R45).", "Our DFT code, r²SCAN DFPT permittivity and Born charges with their ground state (8 atoms, 48 k-points): 8.2 min on 4 vCPUs (Intel Xeon Platinum 8488C).", "Our DFT code, r²SCAN DFPT Γ-point phonons with their ground state (8 atoms, 48 k-points): 40 min on 4 vCPUs (Intel Xeon 6975P-C).", "pydefect, finite-size charge corrections, 15 runs: 2 to 3 s each on 4 vCPUs (AMD EPYC), summing to 35 s.", "Its runs, timed or not, include those on the perfect crystal, and the semilocal search for the defect's structures."]}}